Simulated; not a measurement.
{"fragment": "SiCl3", "formula": "SiCl3", "covered_by": "SiCl*, 4 in the cell, or 3.8 a nm²", "face": "δ-Ni₂Si(100)", "about": "Part of a network of reactions for the thermal atomic layer deposition of Ni2Si on itself. The slab was cut from the crystal at rev-vdW-DF2's lattice (a = 5.016, b = 3.715, c = 7.040 Å), and is 6.9 Å thick, with its lowest 44% of atoms held and Ni outermost. In rev-vdW-DF2 it had the lowest surface energy, by only 1 to 3%, of 57 endings of 9 low-index faces that aren't polar, each in its smallest cell, at chemical potentials midway between those of the film's equilibria with its two neighbouring solids. In rev-vdW-DF2's tests of this slab with Cl, CO and an adatom, a finer k-mesh than the energies' moved an energy of adsorption by up to 0.007 eV (0.5%), a wider cell (where the site was the same) by 0.009 eV (0.7%), and more held layers by 0.07 eV (5.0%), where the percentages are of those energies' mean size. The film is taken to be this form of the crystal, though it may grow in another, or be amorphous.", "method": "Plane-wave PAW DFT in our DFT code. rev-vdW-DF2 made the structures and vibrations, from starts that learned potentials proposed, and r²SCAN+rVV10, optB88-vdW and RPBE are single points on those structures. optB88-vdW is close kin to rev-vdW-DF2, so their agreement shows little. RPBE has no dispersion, so it binds large fragments too weakly, to the slab and to each other. A star marks what is adsorbed. Energies are electronic, with no zero-point energy unless they say so. PET-MAD ran with D3 dispersion. The slab is Ni48Si24, with its lowest 32 atoms held, in a cell of 1.05 nm² by 25 Å, with a dipole correction. Its k-mesh is 2×2 shifted for structures and 3×3 for energies, which are extrapolated from a Gaussian smearing of 0.2 eV. Each energy had a search for lower electronic states. rev-vdW-DF2's also tested for a magnet, and the other methods have spin only where it found one. In a bond or a structure the slab's atoms are marked (s) and the layer's (l), and z is from the slab's highest atom under the layer alone. Atoms count as bonded within 1.22 times the sum of their covalent radii plus 0.1 Å, and hollows of different stacking aren't told apart. Wavenumbers are with the slab held still, so by the reduced mass the stretch of a bond to one of its atoms is too low, by up to about half where that atom is much the lighter. The layer is held still too, so the stretch of a heavy atom's bond to one of its light atoms can be several times too low. The layer's copies are spectators, and whatever the equation names is added to them. Every structure has that same count, which stay whole on the slab but are arranged anew, and its energy is taken against the layer alone, as its own search arranged it, which needn't be the lowest way. What is added can squeeze the spectators into the rest of a small cell, which can cost more than on a wide face at this coverage. Only a metal atom that is added, bare or in a complex, may bond to spectators, and not if one of its ligands is their like. Any other bond to one counts as another species, and so as another step. Whether such a layer would form, or last at a process's temperature, isn't tested here.", "the_layer_alone_in_rev-vdW-DF2": {"copies_by_their_bonds": {"Si to 2 Ni": 2, "Si to 3 Ni": 1, "Si to 3 Ni and 1 Si": 1}, "contacts_of_bonding_length_between_copies": {"Si–Si": 3}}, "known_errors": ["Against 9 binding energies of H, O and small molecules on Ru, Rh and Ir, derived from measurements, the mean absolute error was 0.33 eV (29% of the mean size) in rev-vdW-DF2, 0.49 (43%) in r²SCAN+rVV10, 0.33 (29%) in optB88-vdW and 0.29 (25%) in RPBE. In rev-vdW-DF2, all of them were too strong. RPBE's error is mostly that of NH₃ and two alkanes, which it binds too weakly or not at all. In rev-vdW-DF2, 7 differences between them of over 0.2 eV (0.61 on average) were 25% off, and 100% had the right sign. So rev-vdW-DF2 missed our pass mark (0.2 eV and 25%, with differences under 50% off and 85% right in sign). Trends between faces are barely tested. No measured case had a halogen, a precursor or a large ligand, or was on Mo or a compound.", "That check is of clean faces. Among spectators only two values were checked, water's binding among O on Ru and CO's barrier to burning among O on Rh (with 0.44 of a layer, against the measured 0.5), and the mean absolute error was 0.18 eV (20% of the mean size) in rev-vdW-DF2, 0.33 (37%) in r²SCAN+rVV10, 0.18 (21%) in optB88-vdW and 0.27 (30%) in RPBE. These are too few for a pass.", "A lower arrangement may exist. A fragment that is no step's reactant has seldom had such a start.", "Of 161 random states and tops on covered faces, a search twice as long from another seed found one lower by over 0.1 eV for 29 (18%), by 1.12 eV at most, and only a higher one for 25. It found one for 1 of the 2 that had none.", "In 14 random cases with no spin in the narrower cells, VASP's r²SCAN+rVV10 gave the saddles' heights over their two ends within 0.008 eV of this program's on average (1.0% of their mean size), and 0.04 eV at worst."], "search": "The learned potential PET-MAD relaxed 64 starts, and then 32 changes to the lowest. Some were set aside, as a spectator broke up (8 starts); it bonded to a spectator (4 starts); it broke up (1 start). Another learned potential relaxed the lowest again. DFT relaxed 5 of the proposed structures.", "reaction": "3 HCl(g) + SiH4(g) → SiCl3* + 3.5 H2(g)", "its_energy_eV": {"covered": {"rev-vdW-DF2": -4.06, "r²SCAN+rVV10": -4.34, "optB88-vdW": -4.15, "RPBE": -2.53, "range": "1.81 eV, 48% of their mean size (0.28 eV without RPBE)", "signs": "agree"}, "clean": {"rev-vdW-DF2": -3.96, "r²SCAN+rVV10": -4.23, "optB88-vdW": -4.04, "RPBE": -2.81}}, "rise_from_the_clean_face_eV": {"rev-vdW-DF2": -0.1, "r²SCAN+rVV10": -0.11, "optB88-vdW": -0.12, "RPBE": 0.27, "range": "0.39 eV, 260% of their mean size (0.02 eV without RPBE)", "signs": "differ, but only by RPBE's"}, "in_rev-vdW-DF2": {"bonded": "Si to 1 Ni; Cl to 1 Ni", "bonded_on_the_clean_face": "Si to 2 Ni; Cl to 1 Ni", "bonds_to_the_slab_Å": {"Si2–Ni(s)": [2.22], "Cl3–Ni(s)": [2.27]}, "own_bonds_Å": {"Cl1–Si2": 2.08, "Si2–Cl3": 2.21, "Si2–Cl4": 2.09}, "bader_charge_e": -0.11, "bader_charges_e": {"Cl1": -0.72, "Si2": 1.98, "Cl3": -0.64, "Cl4": -0.73}, "work_function_eV": {"the_layer_alone": 5.46, "with_it": 5.64}, "wavenumbers_cm-1": "35 61 74 103 114 158 181 213 265 372 477 516", "to_the_nearest_spectators_Å": ["Si2–Si(l) 3.17", "Cl4–Si(l) 3.65", "Cl4–Si(l) 3.82"], "structure_Å": "Cl1 0.00 0.00 3.56; Si2 -0.18 -1.33 1.98; Cl3 1.83 -2.24 2.06; Cl4 -1.22 -2.98 2.71; Ni(s) -0.89 -0.55 0.02; Ni(s) 1.85 -3.00 -0.08; Si(l) -2.71 0.28 0.95; Si(l) -4.09 -4.81 1.39; Si(l) -2.29 -6.40 1.37"}, "run_times": ["a search for a fragment's layers with the learned potential PET-MAD (100 atoms): 3,895 s on 16 vCPUs (AMD EPYC).", "anneals by molecular dynamics, and relaxations with a learned potential, and not DFT (80 atoms): 103 s on one shared H100.", "relaxations with a learned potential, and not DFT, 2 runs (80 to 84 atoms): 2 s each on one shared H100.", "rev-vdW-DF2 relaxation of a slab in our DFT code, 10 runs (80 to 84 atoms): 51 to 147 s each on 16 vCPUs (AMD EPYC, Intel Xeon).", "rev-vdW-DF2 single point on a slab in our DFT code, with a search for lower electronic states, 4 runs (80 to 84 atoms): 21 to 553 s each on 16 vCPUs (AMD EPYC, Intel Xeon).", "a search for a fragment's poses with the learned potential PET-MAD (76 atoms): 375 s on 16 vCPUs (Intel Xeon).", "a search for a fragment's poses among spectators with the learned potential PET-MAD (84 atoms): 506 s on 16 vCPUs (Intel Xeon).", "r²SCAN+rVV10 single point on a slab in our DFT code, with a search for lower electronic states, 2 runs (80 to 84 atoms): 159 to 300 s each on 16 vCPUs (AMD EPYC).", "optB88-vdW single point on a slab in our DFT code, with a search for lower electronic states, 2 runs (80 to 84 atoms): 54 to 127 s each on 16 vCPUs (AMD EPYC, Intel Xeon).", "RPBE single point on a slab in our DFT code, with a search for lower electronic states, 2 runs (80 to 84 atoms): 39 to 47 s each on 16 vCPUs (AMD EPYC).", "rev-vdW-DF2 force constants of an adsorbate by finite differences in our DFT code (84 atoms): 546 s on 16 vCPUs (Intel Xeon)."]}